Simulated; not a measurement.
{"film": "amorphous Zn₂SiO₄", "gas": "H₂", "bond": "Zn–O", "reaction": "Zn–O + H₂ → Zn–H + H–O", "method": "Plane-wave PAW DFT in VASP 6.6.1, at Γ, in fixed periodic cells with one molecule and no spin. The learned potential PET-MAD, with D3(BJ), proposed paths from each bond's roomiest sides, chose the bonds that DFT repeats, and chose the optimiser's steps. r²SCAN+rVV10 converged every minimum and saddle on its own forces at 400 eV, and relaxed down both sides of each saddle. Vibrations, and the energies that an outcome or a doubt quotes, are also at those settings. The other energies are single points at those structures, at 600 eV and with harder PAW datasets for most non-metals, in r²SCAN+rVV10, r²SCAN, rev-vdW-DF2 and PBE0-D3(BJ), of which the last three may prefer other structures. The top and the products were also tried as a triplet and with opposed spins, in r²SCAN+rVV10.", "cells": "The film is modelled by 5 periodic cells, with no surface, which were chosen from 8 for a low energy and a wide gap. They were quenched from the melt, with springs to keep hot anions from pairing: 5 by the learned potential NEP89, under 1 GPa, at a median of about 8 K/ps. The learned potential PET-MAD-S 1.6 then annealed each briefly and kept whichever of 320 or more local disturbances lowered it, and r²SCAN+rVV10 relaxed it to zero stress. This record uses 3 of them, with their atoms relaxed again in VASP.", "atoms_in_a_cell": {"O": 64, "Si": 16, "Zn": 32}, "check_against_measurements": "These reactions missed our check against the literature, which is thin, and covers only H₂O and H₂ at Si–O, Ge–O, Si–Si and Si–N. With zero-point energies, r²SCAN+rVV10's lowest energies of reaction were 0.5 to 1.6 eV under four measured enthalpies, in silica, a sodium silicate and amorphous silicon, with one sign right. That mean error of 1.1 eV, or 530% of their size, misses both our first mark of 35% and the looser 0.3 eV that replaced it. Looking afterwards, we found each measured value between our lowest and typical ones, so these quickly made cells' most strained bonds are probably weaker than those that such measurements see. Only two of three measured orders were right, as H₂ came out harder to free from silicon than from its nitride. Two barriers met their mark of 25% on average, which says little: H₂'s release from silicon was 36% too high, and SiO₂'s typical barrier for H₂O matched a value that a model only extrapolates from the growth of cracks.", "known_errors": "In 14 such reactions of small molecules, all four functionals put the top too low against CCSD(T), by 0.16 to 0.23 eV on average (12 to 18%). So their agreement doesn't bound the error, and a rate may be 10³ to 10⁴ times too high at 25 °C, though tunnelling would raise the true one. Their energies of reaction were 0.03 to 0.05 eV off (4 to 8%). At 26 bonds in films, none of them a sulphide or selenide, our second DFT code agreed in r²SCAN+rVV10 to about 0.01 eV (1 to 2%). So did a 2×2×2 mesh, but for In₂O₃ and silicon's Si–Si, where it was 0.05 to 0.08 eV higher (3 to 13%). The search can miss the molecule's lowest pose near a bond, which leaves a barrier too low. The rest is by the learned potential. In a cell twice as wide, tops moved by 0.05 eV on average (3%) and products by 0.08 eV (13%), mostly down. The choice of random bonds leaves a typical value unsure by about 0.2 eV (11% of a top, and 27% of an energy of reaction), and a lowest value depends on these cells' few most strained bonds. The search is less sure in a film with a metal. In three of six such cases, twice the effort found a top or products 0.3 to 0.4 eV lower (about half the lowest values' mean size). It moved medians by up to 0.4 eV (45% of their mean size) for H₂O, and by up to 1.9 eV (160%) for HBr in Al₂O₃, so a large molecule's typical values in a dense film mean little.", "definitions": "The molecule H–Y splits across one of the film's bonds M–X, to give M–Y and X–H. Here M is Zn, X is O, and Y is the molecule's other H. At a metal, Y usually ends among several cations, of which M is only one and needn't be the nearest, so a film's different bonds can give much the same products. H₂ might instead reduce the cations, with both H on O, which wasn't searched, and may end far lower. Energies over the free gas include the strain of making room in a cell of fixed volume, which a surface would spare, and which can outweigh the bonds' own energies in a dense film or for a large molecule. The molecule reacts alone, inside the film. A second molecule, a surface, a charge or a radical can lower the barrier greatly. Other reactions, as where H goes to an atom that isn't bonded to M, weren't searched, and may be easier or end lower. These products too may lie lower once they have moved further apart. The top is the path's highest saddle, and the barrier counts from the lowest minimum found before it, which is usually the intact molecule near the bond or bound to M. Its way through the film to that minimum isn't included, and may be the slower step. The potential also proposed other forms of the molecule and of the products near the path's two ends, and the ways between those and the path weren't followed. The energy of reaction is that of the products' lowest form found. Where the film relaxed lower once the gas was taken away, energies count from that. Rates are for one bond, by harmonic transition-state theory, with no tunnelling or back reaction. Only the molecule, M, X and X's own H vibrate, none more softly than 60 cm⁻¹. A prefactor goes with the barrier as given, and so holds the zero-point term. The rate at 1 bar is the rate once there times the chance that a molecule is there, in equilibrium with an ideal gas, and free energies have each gas at 1 bar. The film needn't last at these temperatures.", "search": "The cells have 352 such bonds. The potential searched 24 at random, and 24 more whose tops or products were their cell's lowest in a quicker look at the rest. At the random ones it found a saddle at 19 and products that didn't last at 5. Those counts aren't DFT's.", "summary_eV": {"the lowest top over the free gas": {"r²SCAN+rVV10": 0.0, "r²SCAN": 0.12, "rev-vdW-DF2": 0.05, "PBE0-D3(BJ)": 0.01, "note": "The path's own end is only 0.16 eV under its top, so the way on to the products' lowest form may pass higher."}, "the barrier at the bond with the lowest top": {"r²SCAN+rVV10": 0.28, "r²SCAN": 0.28, "rev-vdW-DF2": 0.27, "PBE0-D3(BJ)": 0.29, "note": "The path's own end is only 0.16 eV under its top, so the way on to the products' lowest form may pass higher."}, "the lowest energy of reaction": {"r²SCAN+rVV10": -0.67, "r²SCAN": -0.53, "rev-vdW-DF2": -0.64, "PBE0-D3(BJ)": -0.66, "note": "H₂ might instead reduce the cations, with both H on O, which wasn't searched, and may end far lower."}, "a typical top over the free gas": {"r²SCAN+rVV10": 1.71, "r²SCAN": 1.83, "rev-vdW-DF2": 1.87, "PBE0-D3(BJ)": 1.66, "note": "It's over 3 bonds. A doubt at one of them: The path's own end is only 0.19 eV under its top, so the way on to the products' lowest form may pass higher."}, "a typical barrier": {"note": "None is given at a metal, where it would mostly measure dragging a bound molecule from another cation to a crowded bond."}, "a typical energy of reaction": {"r²SCAN+rVV10": 1.44, "r²SCAN": 1.56, "rev-vdW-DF2": 1.54, "PBE0-D3(BJ)": 1.38, "note": "It's over 3 bonds."}}, "methods_agree_on": {"the sign of the lowest energy of reaction": true, "the sign of a typical energy of reaction": true, "the order of the bonds' tops": true, "the order of their energies of reaction": true}, "bonds": [{"cell": 1, "atoms_M_and_X": [86, 63], "chosen_for": "being typical", "outcome": "The path has one saddle. The products' lowest form is 0.15 eV under the path's own end.", "over_the_free_gas_and_the_bare_film_eV": {"before the top": {"r²SCAN+rVV10": 0.78, "r²SCAN": 0.91, "rev-vdW-DF2": 0.88, "PBE0-D3(BJ)": 0.76}, "top": {"r²SCAN+rVV10": 1.82, "r²SCAN": 1.94, "rev-vdW-DF2": 1.98, "PBE0-D3(BJ)": 1.74}, "products": {"r²SCAN+rVV10": 1.49, "r²SCAN": 1.61, "rev-vdW-DF2": 1.57, "PBE0-D3(BJ)": 1.42}}, "barrier_eV": {"r²SCAN+rVV10": 1.04, "r²SCAN": 1.03, "rev-vdW-DF2": 1.1, "PBE0-D3(BJ)": 0.99}, "r²SCAN+rVV10": {"zero-point_energies_to_add_eV": {"before the top": 0.18, "top": 0.2, "products": 0.23}, "top's_imaginary_wavenumber_with_the_rest_of_the_film_held_per_cm": 230, "bare_film": {"M's_neighbours_Å": "O 1.97, O 2.05, O 2.07, O 2.07, O 2.17", "X's_neighbours_Å": "Si 1.65, Zn 2.07, Zn 2.10, Zn 2.26", "angles_at_X_from_M_degrees": [96, 117, 121], "distances_Å": {"M–X": 2.07}, "Bader_charges": {"M": 1.36, "X": -1.48}, "gap_at_Γ_eV": {"r²SCAN+rVV10": 2.72, "PBE0-D3(BJ)": 4.84}}, "before the top": {"distances_Å": {"M–X": 2.18, "M–Y": 2.27, "Y–H": 0.76, "X–H": 2.05}, "Bader_charges": {"M": 1.37, "X": -1.49, "Y": 0.11, "H": -0.12}, "Y's_neighbours_Å": "H 0.76", "gap_at_Γ_eV": {"r²SCAN+rVV10": 2.8, "PBE0-D3(BJ)": 4.91}}, "top": {"distances_Å": {"M–X": 3.07, "M–Y": 1.6, "Y–H": 1.74, "X–H": 0.98}, "Bader_charges": {"M": 1.15, "X": -1.44, "Y": -0.41, "H": 0.59}, "gap_at_Γ_eV": {"r²SCAN+rVV10": 2.67, "PBE0-D3(BJ)": 4.49}}, "products": {"distances_Å": {"M–X": 2.58, "M–Y": 1.69, "Y–H": 3.3, "X–H": 0.99}, "Bader_charges": {"M": 1.26, "X": -1.5, "Y": -0.41, "H": 0.65}, "Y's_neighbours_Å": "Zn 1.69, Zn 1.74", "other_bonds_changed": {"made": {"Zn–H(Y)": 1}, "parted": {"O(X)–Zn": 1}}, "gap_at_Γ_eV": {"r²SCAN+rVV10": 2.77, "PBE0-D3(BJ)": 4.73}}, "atoms_about_M_at_the_top_Å": "Zn(M) 0.00 0.00 0.00; H(Y) 0.44 0.79 -1.33; O -0.89 0.99 1.44; O 0.38 -1.98 -0.12; H(H) 0.01 2.09 -0.25; O 1.92 0.00 0.99; O -1.93 -0.26 -1.17; Zn -2.70 -0.20 0.64; Zn 2.28 -1.54 -0.37; O(X) 0.16 3.01 -0.58; Si -1.46 -0.53 -2.69; O -0.35 -1.75 -2.68; O 2.46 -0.73 -2.17; Si -1.06 2.22 2.48; Zn -0.44 2.37 -2.65; O 2.67 2.17 -1.18; O -0.87 0.70 -3.58; Zn -2.32 2.95 -0.10; Si 1.81 3.32 -0.43; O 2.36 3.11 1.09; O -1.53 3.53 1.60; O -2.21 2.95 -2.03; Zn 2.99 1.15 -2.74; O 1.87 4.74 -1.14", "rates": {"25 °C": {"log10_prefactor_per_s": 12.4, "log10_rate_once_there_per_s": -5.1, "log10_rate_at_1_bar_per_s": -26.6, "its_range_over_the_methods": [-29.2, -25.3], "free_energy_of_reaction_eV": 2.01}, "400 °C": {"log10_prefactor_per_s": 12.6, "log10_rate_once_there_per_s": 4.8, "log10_rate_at_1_bar_per_s": -8.2, "its_range_over_the_methods": [-9.3, -7.6], "free_energy_of_reaction_eV": 2.5}, "900 °C": {"log10_prefactor_per_s": 12.6, "log10_rate_once_there_per_s": 8.2, "log10_rate_at_1_bar_per_s": -1.9, "its_range_over_the_methods": [-2.6, -1.6], "free_energy_of_reaction_eV": 3.15}}}, "doubts": ["Some of these results are doubtful; see the notes after them."], "notes_on_the_results": {"doubts": ["The path's own end is only 0.19 eV under its top, so the way on to the products' lowest form may pass higher."]}}, {"cell": 1, "atoms_M_and_X": [93, 22], "chosen_for": "being typical", "outcome": "The path has one saddle. The products' lowest form is 0.12 eV under the path's own end.", "over_the_free_gas_and_the_bare_film_eV": {"before the top": {"r²SCAN+rVV10": 0.4, "r²SCAN": 0.52, "rev-vdW-DF2": 0.55, "PBE0-D3(BJ)": 0.4}, "top": {"r²SCAN+rVV10": 1.75, "r²SCAN": 1.86, "rev-vdW-DF2": 1.95, "PBE0-D3(BJ)": 1.68}, "products": {"r²SCAN+rVV10": 1.39, "r²SCAN": 1.51, "rev-vdW-DF2": 1.52, "PBE0-D3(BJ)": 1.32}}, "barrier_eV": {"r²SCAN+rVV10": 1.35, "r²SCAN": 1.34, "rev-vdW-DF2": 1.4, "PBE0-D3(BJ)": 1.29}, "r²SCAN+rVV10": {"zero-point_energies_to_add_eV": {"before the top": 0.15, "top": 0.11, "products": 0.23}, "top's_imaginary_wavenumber_with_the_rest_of_the_film_held_per_cm": 457, "bare_film": {"M's_neighbours_Å": "O 1.94, O 1.96, O 2.02, O 2.26", "X's_neighbours_Å": "Si 1.65, Zn 1.94, Zn 1.96", "angles_at_X_from_M_degrees": [101, 134], "distances_Å": {"M–X": 1.94}, "Bader_charges": {"M": 1.35, "X": -1.47}, "gap_at_Γ_eV": {"r²SCAN+rVV10": 2.72, "PBE0-D3(BJ)": 4.84}}, "before the top": {"distances_Å": {"M–X": 1.94, "M–Y": 2.7, "Y–H": 0.74, "X–H": 2.34}, "Bader_charges": {"M": 1.35, "X": -1.47, "Y": 0.03, "H": -0.03}, "Y's_neighbours_Å": "H 0.74", "gap_at_Γ_eV": {"r²SCAN+rVV10": 2.81, "PBE0-D3(BJ)": 4.93}}, "top": {"distances_Å": {"M–X": 2.58, "M–Y": 1.69, "Y–H": 1.04, "X–H": 1.17}, "Bader_charges": {"M": 1.25, "X": -1.45, "Y": -0.38, "H": 0.46}, "other_bonds_changed": {"made": {"O–Zn(M)": 1}}, "gap_at_Γ_eV": {"r²SCAN+rVV10": 2.85, "PBE0-D3(BJ)": 4.74}}, "products": {"distances_Å": {"M–X": 2.62, "M–Y": 1.57, "Y–H": 2.82, "X–H": 1.01}, "Bader_charges": {"M": 1.12, "X": -1.46, "Y": -0.38, "H": 0.65}, "Y's_neighbours_Å": "Zn 1.57, Zn 1.96", "other_bonds_changed": {"made": {"O–Zn": 1, "O–Zn(M)": 1}, "parted": {"O–Zn": 1, "O–Zn(M)": 1}}, "gap_at_Γ_eV": {"r²SCAN+rVV10": 2.79, "PBE0-D3(BJ)": 4.69}}, "atoms_about_M_at_the_top_Å": "Zn(M) 0.00 0.00 0.00; H(Y) 0.40 1.42 -0.82; H(H) -0.18 1.07 -1.60; O -1.68 -1.03 0.42; O 0.24 1.05 1.75; O 0.82 -1.45 1.35; O 1.97 -0.57 -1.07; O(X) -0.57 0.40 -2.48; Si 0.63 -0.34 2.52; O 0.07 -2.63 -1.34; Zn 1.75 -2.39 -0.14; O -1.57 2.59 -0.41; Zn -0.57 2.69 1.39; Zn 1.25 -0.24 -2.95; O 3.01 1.84 -1.30; Si -1.93 0.31 -3.42; O -2.83 -0.93 -2.83; Zn -0.99 3.48 -1.99; O 0.31 3.09 -3.38; O -2.82 1.65 -3.41; O -1.34 -0.06 -4.87", "rates": {"25 °C": {"log10_prefactor_per_s": 13.3, "log10_rate_once_there_per_s": -9.5, "log10_rate_at_1_bar_per_s": -23.8, "its_range_over_the_methods": [-27.2, -22.8], "free_energy_of_reaction_eV": 1.93}, "400 °C": {"log10_prefactor_per_s": 12.8, "log10_rate_once_there_per_s": 2.7, "log10_rate_at_1_bar_per_s": -7.0, "its_range_over_the_methods": [-8.5, -6.5], "free_energy_of_reaction_eV": 2.43}, "900 °C": {"log10_prefactor_per_s": 12.5, "log10_rate_once_there_per_s": 6.7, "log10_rate_at_1_bar_per_s": -1.2, "its_range_over_the_methods": [-2.1, -1.0], "free_energy_of_reaction_eV": 3.11}}}}, {"cell": 2, "atoms_M_and_X": [108, 43], "chosen_for": "being typical", "no_result": "r²SCAN+rVV10 gave no result here. The products fell back."}, {"cell": 3, "atoms_M_and_X": [87, 9], "chosen_for": "being typical", "outcome": "The path has one saddle.", "over_the_free_gas_and_the_bare_film_eV": {"before the top": {"r²SCAN+rVV10": -0.1, "r²SCAN": 0.02, "rev-vdW-DF2": 0.0, "PBE0-D3(BJ)": -0.11}, "top": {"r²SCAN+rVV10": 1.57, "r²SCAN": 1.68, "rev-vdW-DF2": 1.69, "PBE0-D3(BJ)": 1.56}, "products": {"r²SCAN+rVV10": 1.43, "r²SCAN": 1.55, "rev-vdW-DF2": 1.54, "PBE0-D3(BJ)": 1.39}}, "barrier_eV": {"r²SCAN+rVV10": 1.67, "r²SCAN": 1.67, "rev-vdW-DF2": 1.69, "PBE0-D3(BJ)": 1.67}, "r²SCAN+rVV10": {"zero-point_energies_to_add_eV": {"before the top": 0.12, "top": 0.12, "products": 0.22}, "top's_imaginary_wavenumber_with_the_rest_of_the_film_held_per_cm": 711, "bare_film": {"M's_neighbours_Å": "O 1.87, O 1.97, O 1.98, O 2.27", "X's_neighbours_Å": "Si 1.64, Zn 1.87, Zn 1.96", "angles_at_X_from_M_degrees": [111, 127], "distances_Å": {"M–X": 1.87}, "Bader_charges": {"M": 1.36, "X": -1.45}, "gap_at_Γ_eV": {"r²SCAN+rVV10": 2.74, "PBE0-D3(BJ)": 4.85}}, "before the top": {"distances_Å": {"M–X": 1.87, "M–Y": 4.92, "Y–H": 0.75, "X–H": 5.31}, "Bader_charges": {"M": 1.36, "X": -1.45, "Y": 0.02, "H": 0.0}, "Y's_neighbours_Å": "H 0.75", "gap_at_Γ_eV": {"r²SCAN+rVV10": 2.8, "PBE0-D3(BJ)": 4.92}}, "top": {"distances_Å": {"M–X": 2.29, "M–Y": 1.64, "Y–H": 1.03, "X–H": 1.2}, "Bader_charges": {"M": 1.25, "X": -1.44, "Y": -0.33, "H": 0.44}, "gap_at_Γ_eV": {"r²SCAN+rVV10": 2.69, "PBE0-D3(BJ)": 4.6}}, "products": {"distances_Å": {"M–X": 2.62, "M–Y": 1.54, "Y–H": 1.39, "X–H": 1.0}, "Bader_charges": {"M": 1.11, "X": -1.47, "Y": -0.35, "H": 0.61}, "Y's_neighbours_Å": "Zn 1.54", "gap_at_Γ_eV": {"r²SCAN+rVV10": 2.68, "PBE0-D3(BJ)": 4.53}}, "atoms_about_M_at_the_top_Å": "Zn(M) 0.00 0.00 0.00; H(Y) -0.99 -0.66 1.14; H(H) -1.34 -1.18 0.31; O -0.74 1.19 -1.35; O 0.97 1.39 1.18; O 1.85 0.13 -0.95; O(X) -1.36 -1.68 -0.78; Si 2.24 1.33 0.14; O -1.97 1.54 1.27; O 0.90 -2.59 0.79; Zn -2.48 1.49 -0.61; Zn -0.25 -3.33 -0.66; Si -2.54 -1.38 -1.88; Si 0.61 -2.42 2.40; O -3.44 -0.20 -1.18; O -0.98 -2.35 2.71; O -2.19 -0.75 -3.34; O -0.31 -3.05 -2.68; O -3.25 -2.80 -2.16", "rates": {"25 °C": {"log10_prefactor_per_s": 12.5, "log10_rate_once_there_per_s": -15.7, "log10_rate_at_1_bar_per_s": -21.0, "its_range_over_the_methods": [-23.1, -20.8], "free_energy_of_reaction_eV": 1.96}, "400 °C": {"log10_prefactor_per_s": 12.2, "log10_rate_once_there_per_s": -0.3, "log10_rate_at_1_bar_per_s": -5.8, "its_range_over_the_methods": [-6.7, -5.7], "free_energy_of_reaction_eV": 2.45}, "900 °C": {"log10_prefactor_per_s": 12.0, "log10_rate_once_there_per_s": 4.9, "log10_rate_at_1_bar_per_s": -0.6, "its_range_over_the_methods": [-1.1, -0.5], "free_energy_of_reaction_eV": 3.11}}}}, {"cell": 3, "atoms_M_and_X": [89, 36], "chosen_for": "a low top", "outcome": "The path has one saddle. In the settled film from which these energies count, M and X have parted with no gas.", "over_the_free_gas_and_the_bare_film_eV": {"before the top": {"r²SCAN+rVV10": -0.1, "r²SCAN": 0.02, "rev-vdW-DF2": 0.05, "PBE0-D3(BJ)": -0.11}, "top": {"r²SCAN+rVV10": 0.0, "r²SCAN": 0.11, "rev-vdW-DF2": 0.15, "PBE0-D3(BJ)": -0.01}, "products": {"r²SCAN+rVV10": -0.2, "r²SCAN": -0.09, "rev-vdW-DF2": -0.01, "PBE0-D3(BJ)": -0.23}}, "barrier_eV": {"r²SCAN+rVV10": 0.1, "r²SCAN": 0.09, "rev-vdW-DF2": 0.1, "PBE0-D3(BJ)": 0.09}, "r²SCAN+rVV10": {"zero-point_energies_to_add_eV": {"before the top": 0.13, "top": 0.11, "products": 0.19}, "top's_imaginary_wavenumber_with_the_rest_of_the_film_held_per_cm": 273, "film_relaxed_lower_by_eV": 0.13, "bare_film": {"M's_neighbours_Å": "O 1.88, O 1.88, O 1.90", "X's_neighbours_Å": "Si 1.61, Zn 1.92", "angles_at_X_from_M_degrees": [107, 120], "distances_Å": {"M–X": 3.4}, "Bader_charges": {"M": 1.31, "X": -1.51}, "gap_at_Γ_eV": {"r²SCAN+rVV10": 2.61, "PBE0-D3(BJ)": 4.72}}, "before the top": {"distances_Å": {"M–X": 3.65, "M–Y": 2.14, "Y–H": 0.76, "X–H": 2.06}, "Bader_charges": {"M": 1.31, "X": -1.51, "Y": -0.03, "H": 0.04}, "Y's_neighbours_Å": "H 0.76", "other_bonds_changed": {"made": {"O–Zn": 5, "O–Zn(M)": 1}, "parted": {"O–Zn": 4}}, "gap_at_Γ_eV": {"r²SCAN+rVV10": 2.71, "PBE0-D3(BJ)": 4.82}}, "top": {"distances_Å": {"M–X": 3.46, "M–Y": 1.71, "Y–H": 0.88, "X–H": 1.42}, "Bader_charges": {"M": 1.26, "X": -1.46, "Y": -0.32, "H": 0.34}, "other_bonds_changed": {"made": {"O–Zn": 6, "O–Zn(M)": 1}, "parted": {"O–Zn": 4}}, "gap_at_Γ_eV": {"r²SCAN+rVV10": 2.75, "PBE0-D3(BJ)": 4.86}}, "products": {"distances_Å": {"M–X": 3.42, "M–Y": 1.58, "Y–H": 1.29, "X–H": 1.03}, "Bader_charges": {"M": 1.14, "X": -1.46, "Y": -0.41, "H": 0.59}, "Y's_neighbours_Å": "Zn 1.58", "other_bonds_changed": {"made": {"O–Zn": 6, "O–Zn(M)": 1}, "parted": {"O–Zn": 5}}, "gap_at_Γ_eV": {"r²SCAN+rVV10": 2.81, "PBE0-D3(BJ)": 4.86}}, "atoms_about_M_at_the_top_Å": "Zn(M) 0.00 0.00 0.00; H(Y) -0.54 -1.36 -0.89; O -1.49 0.57 1.07; O 0.94 -0.99 1.36; O 0.84 1.31 -1.15; H(H) -0.78 -1.09 -1.70; O 2.85 0.55 0.41; Si 2.49 1.25 -1.00; Si 1.98 -2.09 0.74; Si -2.00 2.09 0.76; O 2.35 -2.06 -0.85; O(X) -1.31 -1.09 -3.01; O -3.46 -0.25 -0.85; O 1.04 -0.09 -3.77; Si -0.28 -0.81 -4.25; Zn -2.06 -2.88 -2.65; O -0.50 -4.03 -2.22; O -2.89 1.24 -4.03; O -0.10 -2.20 -5.08; O -1.02 0.07 -5.45", "rates": {"25 °C": {"log10_prefactor_per_s": 12.6, "log10_rate_once_there_per_s": 11.0, "log10_rate_at_1_bar_per_s": 5.6, "its_range_over_the_methods": [3.0, 5.8], "free_energy_of_reaction_eV": 0.29}, "400 °C": {"log10_prefactor_per_s": 12.3, "log10_rate_once_there_per_s": 11.6, "log10_rate_at_1_bar_per_s": 6.1, "its_range_over_the_methods": [5.0, 6.2], "free_energy_of_reaction_eV": 0.79}, "900 °C": {"log10_prefactor_per_s": 12.1, "log10_rate_once_there_per_s": 11.7, "log10_rate_at_1_bar_per_s": 6.3, "its_range_over_the_methods": [5.7, 6.4], "free_energy_of_reaction_eV": 1.45}}}}, {"cell": 3, "atoms_M_and_X": [92, 8], "chosen_for": "low products", "outcome": "The path has one saddle. The products' lowest form is 0.05 eV under the path's own end.", "over_the_free_gas_and_the_bare_film_eV": {"before the top": {"r²SCAN+rVV10": -0.13, "r²SCAN": 0.0, "rev-vdW-DF2": -0.04, "PBE0-D3(BJ)": -0.13}, "top": {"r²SCAN+rVV10": 1.02, "r²SCAN": 1.13, "rev-vdW-DF2": 1.09, "PBE0-D3(BJ)": 0.99}, "products": {"r²SCAN+rVV10": -0.67, "r²SCAN": -0.53, "rev-vdW-DF2": -0.64, "PBE0-D3(BJ)": -0.66}}, "barrier_eV": {"r²SCAN+rVV10": 1.15, "r²SCAN": 1.14, "rev-vdW-DF2": 1.13, "PBE0-D3(BJ)": 1.12}, "r²SCAN+rVV10": {"zero-point_energies_to_add_eV": {"before the top": 0.11, "top": 0.11, "products": 0.22}, "top's_imaginary_wavenumber_with_the_rest_of_the_film_held_per_cm": 518, "bare_film": {"M's_neighbours_Å": "O 1.98, O 1.99, O 2.01, O 2.04, O 2.29", "X's_neighbours_Å": "Si 1.63, Zn 2.00, Zn 2.01", "angles_at_X_from_M_degrees": [95, 140], "distances_Å": {"M–X": 2.01}, "Bader_charges": {"M": 1.39, "X": -1.48}, "gap_at_Γ_eV": {"r²SCAN+rVV10": 2.74, "PBE0-D3(BJ)": 4.85}}, "before the top": {"distances_Å": {"M–X": 2.02, "M–Y": 2.78, "Y–H": 0.76, "X–H": 3.26}, "Bader_charges": {"M": 1.39, "X": -1.49, "Y": 0.05, "H": -0.05}, "Y's_neighbours_Å": "H 0.76", "gap_at_Γ_eV": {"r²SCAN+rVV10": 2.81, "PBE0-D3(BJ)": 4.91}}, "top": {"distances_Å": {"M–X": 2.6, "M–Y": 1.67, "Y–H": 0.99, "X–H": 1.26}, "Bader_charges": {"M": 1.27, "X": -1.44, "Y": -0.33, "H": 0.39}, "other_bonds_changed": {"parted": {"O–Zn": 1}}, "gap_at_Γ_eV": {"r²SCAN+rVV10": 2.81, "PBE0-D3(BJ)": 4.93}}, "products": {"distances_Å": {"M–X": 3.17, "M–Y": 1.62, "Y–H": 3.18, "X–H": 0.99}, "Bader_charges": {"M": 1.18, "X": -1.47, "Y": -0.38, "H": 0.67}, "Y's_neighbours_Å": "Zn 1.62, Zn 1.76", "other_bonds_changed": {"made": {"O–Zn": 4, "O–Zn(M)": 2, "Zn–H(Y)": 1}, "parted": {"O–Zn(M)": 2, "O–Zn": 2}}, "gap_at_Γ_eV": {"r²SCAN+rVV10": 2.8, "PBE0-D3(BJ)": 4.91}}, "atoms_about_M_at_the_top_Å": "Zn(M) 0.00 0.00 0.00; H(Y) -1.41 0.84 0.32; H(H) -0.83 1.61 0.11; O -0.09 -1.84 -0.57; O 0.22 0.57 -1.91; O 1.51 -0.08 1.36; O -0.56 -1.16 2.23; O(X) -0.04 2.60 -0.01; Si 0.64 -0.21 2.78; Zn 0.51 -2.60 1.15; O 2.54 1.57 -1.10; Zn 1.19 2.94 -1.51; Si -0.78 3.73 0.89; O -1.94 3.01 1.81; O -4.04 0.74 -0.45; Zn -3.48 2.10 0.97; Zn 2.13 3.99 1.01; O 0.38 4.32 1.89; O -1.35 4.86 -0.09", "rates": {"25 °C": {"log10_prefactor_per_s": 12.2, "log10_rate_once_there_per_s": -7.3, "log10_rate_at_1_bar_per_s": -11.6, "its_range_over_the_methods": [-13.5, -11.1], "free_energy_of_reaction_eV": -0.15}, "400 °C": {"log10_prefactor_per_s": 11.9, "log10_rate_once_there_per_s": 3.3, "log10_rate_at_1_bar_per_s": -1.6, "its_range_over_the_methods": [-2.4, -1.3], "free_energy_of_reaction_eV": 0.33}, "900 °C": {"log10_prefactor_per_s": 11.7, "log10_rate_once_there_per_s": 6.7, "log10_rate_at_1_bar_per_s": 1.9, "its_range_over_the_methods": [1.4, 2.0], "free_energy_of_reaction_eV": 0.98}}}}, {"cell": 3, "atoms_M_and_X": [110, 53], "chosen_for": "a low top", "outcome": "The path has one saddle. The products' lowest form is 0.38 eV under the path's own end. In the settled film from which these energies count, M and X have parted with no gas.", "over_the_free_gas_and_the_bare_film_eV": {"before the top": {"r²SCAN+rVV10": -0.28, "r²SCAN": -0.16, "rev-vdW-DF2": -0.21, "PBE0-D3(BJ)": -0.29}, "top": {"r²SCAN+rVV10": 0.0, "r²SCAN": 0.12, "rev-vdW-DF2": 0.05, "PBE0-D3(BJ)": 0.01}, "products": {"r²SCAN+rVV10": -0.57, "r²SCAN": -0.45, "rev-vdW-DF2": -0.59, "PBE0-D3(BJ)": -0.62}}, "barrier_eV": {"r²SCAN+rVV10": 0.28, "r²SCAN": 0.28, "rev-vdW-DF2": 0.27, "PBE0-D3(BJ)": 0.29}, "r²SCAN+rVV10": {"zero-point_energies_to_add_eV": {"before the top": 0.1, "top": 0.09, "products": 0.2}, "top's_imaginary_wavenumber_with_the_rest_of_the_film_held_per_cm": 495, "film_relaxed_lower_by_eV": 0.22, "bare_film": {"M's_neighbours_Å": "O 1.87, O 1.89, O 1.90", "X's_neighbours_Å": "Si 1.62, Zn 1.93, Zn 2.04", "angles_at_X_from_M_degrees": [65, 113, 139], "distances_Å": {"M–X": 3.36}, "Bader_charges": {"M": 1.32, "X": -1.47}, "gap_at_Γ_eV": {"r²SCAN+rVV10": 2.67, "PBE0-D3(BJ)": 4.8}}, "before the top": {"distances_Å": {"M–X": 3.29, "M–Y": 2.18, "Y–H": 0.76, "X–H": 2.21}, "Bader_charges": {"M": 1.32, "X": -1.47, "Y": -0.06, "H": 0.08}, "Y's_neighbours_Å": "H 0.76", "other_bonds_changed": {"made": {"O–Zn": 3, "O(X)–Zn": 1}, "parted": {"O–Zn": 1}}, "gap_at_Γ_eV": {"r²SCAN+rVV10": 2.76, "PBE0-D3(BJ)": 4.88}}, "top": {"distances_Å": {"M–X": 3.05, "M–Y": 1.71, "Y–H": 0.97, "X–H": 1.31}, "Bader_charges": {"M": 1.25, "X": -1.41, "Y": -0.34, "H": 0.41}, "other_bonds_changed": {"made": {"O–Zn": 3}, "parted": {"O–Zn": 1}}, "gap_at_Γ_eV": {"r²SCAN+rVV10": 2.77, "PBE0-D3(BJ)": 4.89}}, "products": {"distances_Å": {"M–X": 2.96, "M–Y": 1.7, "Y–H": 2.46, "X–H": 1.03}, "Bader_charges": {"M": 1.22, "X": -1.49, "Y": -0.4, "H": 0.69}, "Y's_neighbours_Å": "Zn 1.70, Zn 1.71", "other_bonds_changed": {"made": {"O–Zn": 4, "Zn–H(Y)": 1}, "parted": {"O–Zn": 3}}, "gap_at_Γ_eV": {"r²SCAN+rVV10": 2.77, "PBE0-D3(BJ)": 4.87}}, "atoms_about_M_at_the_top_Å": "Zn(M) 0.00 0.00 0.00; H(Y) 0.45 -1.55 -0.55; O 1.56 0.82 0.81; O -1.43 -0.04 1.36; O -0.42 0.93 -1.70; H(H) 0.03 -1.57 -1.42; Si -1.25 -0.01 -2.74; O(X) -0.64 -1.56 -2.54; O -2.80 0.00 -2.28; Zn -2.07 -2.94 -2.32; O -1.11 0.38 -4.29; O 1.19 -3.46 -2.98; Zn 0.45 -2.31 -4.24; O -2.59 -2.32 -4.27", "rates": {"25 °C": {"log10_prefactor_per_s": 12.4, "log10_rate_once_there_per_s": 7.7, "log10_rate_at_1_bar_per_s": 5.9, "its_range_over_the_methods": [3.9, 5.9], "free_energy_of_reaction_eV": -0.06}, "400 °C": {"log10_prefactor_per_s": 12.0, "log10_rate_once_there_per_s": 9.9, "log10_rate_at_1_bar_per_s": 6.1, "its_range_over_the_methods": [5.2, 6.1], "free_energy_of_reaction_eV": 0.45}, "900 °C": {"log10_prefactor_per_s": 11.8, "log10_rate_once_there_per_s": 10.6, "log10_rate_at_1_bar_per_s": 6.2, "its_range_over_the_methods": [5.7, 6.2], "free_energy_of_reaction_eV": 1.14}}}, "doubts": ["Some of these results are doubtful; see the notes after them."], "notes_on_the_results": {"doubts": ["The path's own end is only 0.16 eV under its top, so the way on to the products' lowest form may pass higher."]}}], "run_times": ["r²SCAN+rVV10 relaxation of the film alone, in VASP, 3 runs (112 atoms): 537 to 803 s each on 16 vCPUs (AMD EPYC, Intel Xeon).", "a search for the reaction's paths with the learned potential PET-MAD and D3(BJ), 3 runs (114 atoms): 5,836 to 7,052 s each on 8 vCPUs (AMD EPYC).", "r²SCAN+rVV10 search for the saddle and its two sides, in VASP, with the learned potential PET-MAD choosing the steps, 7 runs (114 atoms): 2,373 to 27,098 s each on 16 vCPUs (AMD EPYC, Intel Xeon).", "r²SCAN+rVV10 relaxation of the products, in VASP, with the learned potential PET-MAD choosing the steps, 7 runs (114 atoms): 406 to 863 s each on 16 vCPUs (AMD EPYC).", "single points in r²SCAN+rVV10, then rev-vdW-DF2, then r²SCAN, then PBE0-D3(BJ), in VASP, 23 runs (2 to 114 atoms): 162 to 4,069 s each on 16 vCPUs (AMD EPYC, Intel Xeon).", "r²SCAN+rVV10 vibrations of the reacting atoms, by finite differences, in VASP, 24 runs (112 to 114 atoms): 1,291 to 5,686 s each on 16 vCPUs (AMD EPYC, Intel Xeon).", "r²SCAN+rVV10 single points with no spin, opposed spins and as a triplet, in VASP, 12 runs (114 atoms): 967 to 3,087 s each on 16 vCPUs (AMD EPYC, Intel Xeon).", "r²SCAN+rVV10 relaxation of the film once the gas is taken out, in VASP, with the learned potential PET-MAD choosing the steps, 6 runs (112 atoms): 481 to 754 s each on 16 vCPUs (AMD EPYC, Intel Xeon).", "r²SCAN+rVV10 relaxation and vibrations of the free gas, in VASP (2 atoms): 198 s on 16 vCPUs (AMD EPYC)."]}